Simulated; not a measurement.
{"formula": "Ta4Ru", "space_group": "I4/m", "property": "orbital make-up of the electronic states", "method": {"name": "r²SCAN, with Löwdin's projections of the states", "program": "our DFT code", "known_error": "In our tests on 61 crystals, our DFT code and VASP agreed within 0.05 eV on a centre and 1 point on a share nine times in ten, but another choice of orbitals often changes a share by 10 to 60% of itself, and typically moves a centre by 0.1 eV, or by 0.3 for an early metal's d and 0.7 for a metal's p."}, "notes": ["Our DFT code projects the states on free atoms' orbitals, made orthogonal by Löwdin's method, and our own script averages over energy, so counts and shares are approximate.", "A shell's centre is the mean energy of the middle 80% of its filled states, over all its element's atoms, and its marks are the means around their 10% and 90% points. Its count includes its share of the bonds, so a formally empty shell has one too.", "Energies are from the Fermi level, and states are counted down to −12 eV, or −17 for Ta 5d. A shell may have gaps between its marks, so its centre is a mean and needn't be a level. Weight in a distant band can pull a mark far out, and the centre too.", "Densities of states are of both spins, and are converged to about 5%, except beside narrow peaks and in dips. Those at the Fermi level are averaged over about 0.1 eV, so beside a steep edge they take in its tail.", "The rest of the states lies in shells that aren't named, such as most elements' outer s, or in no orbital, as between the atoms. Most metals' empty p shells aren't projected on, so their neighbours' counts and shares take in part of that weight.", "These states are calculated without spin–orbit coupling, which would split Ta 5d."], "structure": {"cell": {"a": 7.291, "c": 3.2}, "sites": [["Ta", "8h", 0.2057, 0.4042, 0], ["Ru", "2a", 0, 0, 0]], "relaxed_in": "r²SCAN", "starting_structure": "a calculated one from the Alexandria database"}, "values": {"filled_shells": {"Ta 5d": {"electrons_per_atom": 4.0, "centre_eV": -2.25, "lower_mark_eV": -4.5, "upper_mark_eV": -0.5}, "Ru 4d": {"electrons_per_atom": 7.2, "centre_eV": -3.13, "lower_mark_eV": -4.6, "upper_mark_eV": -1.5}}, "states_at_the_fermi_level_per_eV_per_atom": 0.57, "mean_states_per_eV_per_atom_in_ranges_from_the_fermi_level": {"−1.5 to 0 eV": 0.95, "−0.3 to 0 eV": 0.67, "0 to 0.3 eV": 0.53, "0 to 1.5 eV": 0.71}, "shares_at_the_fermi_level_percent": {"Ta 5d": 77, "Ru 4d": 8, "the rest": 16}, "states_at_the_fermi_level_per_eV_per_atom_of_its_element": {"Ta 5d": 0.55, "Ru 4d": 0.22}}, "ground_state": {"method": "r²SCAN", "program": "our DFT code", "energy_above_hull_meV_per_atom": 8, "magnetic_order": "none"}, "notes_on_the_results": {"notes": ["Within 1.5 eV of the Fermi level the density of states, per eV and atom and averaged over about 0.1 eV, is highest (1.15) at −1.05 eV. Within 1.5 eV of the Fermi level it is lowest (0.50) at +0.30 eV."]}, "run_times": {"this_property": ["Our DFT code, r²SCAN single point with density of states (5 atoms, 12×12×12 k-mesh, 22×22×22 k-mesh for the density of states): 25 s on 16 vCPUs (AMD EPYC)."]}}